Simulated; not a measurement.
{"formula": "LiSnSbS4", "space_group": "Imma", "property": "spin–orbit splittings at the band edges", "method": {"name": "r²SCAN with spin–orbit coupling", "program": "dft", "known_error": "In our tests on 11 semiconductors with no atom heavier than tellurium, r²SCAN's split-off energies were typically 5% under the measured ones (in Carrier and Wei, arXiv:cond-mat/0403409), while its gaps are usually too narrow, and its spin splittings have had only one test against measurement (Sakano et al., arXiv:1205.3005)."}, "notes": ["The bands, and so the gap, were made self-consistent with spin–orbit coupling, with no atom moved.", "The crystal has an inversion, which with time reversal keeps every level twofold, so no band's spins are split.", "Coordinates of k are in the reciprocal axes of the conventional cell."], "caution": "The crystal's structure or ground state is in some doubt; see the notes after the results.", "values": {"r²SCAN_gap_without_the_coupling_eV": 0.13, "r²SCAN_gap_with_the_coupling_eV": 0.13, "valence_top_at": "zone-boundary point k = (0, 0, 1)", "conduction_bottom_at": "Γ", "valence_spin_splitting_meV": 0, "valence_spin_splitting_coefficient_α_eV_Å": 0, "conduction_spin_splitting_meV": 0, "conduction_spin_splitting_coefficient_α_eV_Å": 0}, "structure": {"cell": {"a": 7.618, "b": 7.829, "c": 10.95}, "sites": [["Li", "4e", 0, 0.25, 0.618], ["Sn", "4c", 0.25, 0.25, 0.25], ["Sb", "4a", 0, 0, 0], ["S", "8h", 0, 0.0224, 0.2517], ["S", "8i", 0.2497, 0.25, 0.0178]], "relaxed_in": "r²SCAN", "starting_structure": "a calculated one from the Alexandria database"}, "ground_state": {"method": "r²SCAN", "program": "dft", "energy_above_hull_meV_per_atom": 40, "magnetic_order": "none"}, "notes_on_the_results": {"notes": ["Without the coupling, neither edge is a threefold level that lies clear of the other bands, so no split-off energy is given.", "The remaining notes are on the crystal's structure and ground state.", "In r²SCAN, a gap as narrow as this crystal's is often half the real one, or less."]}, "run_times": {"this_property": ["r²SCAN+SOC single point with band energies (14 atoms, 48 k-points, with a search for the band edges over many further k-points): 18 s on 16 vCPUs (Intel Xeon)."]}}